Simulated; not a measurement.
{"formula": "RhZn5", "space_group": "Immm", "property": "Bader charges", "method": {"name": "r²SCAN, with Bader's analysis of the density", "program": "our DFT code", "known_error": "In our tests on over 100 crystals, our DFT code's and VASP's mean charges of an element differed by 0.01 e in the median, and by about 0.3 e at most, in perchlorates, where our DFT code's match a calculation with all the electrons."}, "notes": ["Sites are numbered by element in the order of the structure's list, and are given only where an element's atoms differ by 0.05 e or more.", "A Bader charge is not an oxidation state: in a salt it's usually smaller, and in an alloy it also counts how the atoms share the space.", "Our own script averages the atoms' charges, and gives any maximum of the density on a bond between two like atoms of a non-metal or metalloid to those atoms.", "Electrons between the atoms, as in an electride, count as an atom's unless the density has a maximum there."], "values": {"mean_charges_e": {"Rh": -0.71, "Zn": 0.14}, "charges_of_unlike_sites_e": {"Zn1": 0.22, "Zn2": 0.12}, "mean_basin_volumes_Å3": {"Rh": 17.8, "Zn": 12.7}}, "structure": {"cell": {"a": 4.205, "b": 5.232, "c": 7.395}, "sites": [["Rh", "2a", 0, 0, 0], ["Zn", "2d", 0.5, 0, 0.5], ["Zn", "8l", 0, 0.2507, 0.3351]], "relaxed_in": "r²SCAN", "starting_structure": "a calculated one from the Alexandria database"}, "ground_state": {"method": "r²SCAN", "program": "our DFT code", "energy_above_hull_meV_per_atom": 30, "magnetic_order": "none"}, "run_times": {"this_property": ["Our DFT code, r²SCAN single point with Bader charges (6 atoms, 1,152 k-points): 21 s on 4 vCPUs (AMD EPYC)."]}}